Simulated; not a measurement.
{"formula": "RaTeSe2", "space_group": "Pm", "property": "optical response and colour of a metal", "method": {"name": "r²SCAN+rVV10", "program": "dft", "known_error": "In our tests on 21 metals, its reflectance near 633 nm missed the measured one by 4 percentage points in the median, but by 19 to 28 in copper, TiN and AuAl₂, and in an earlier test by 38 in VN."}, "notes": ["The spectrum is that of independent particles, without local fields or spin–orbit coupling. The free electrons' damping isn't calculated, but taken as 0.1 eV. The transitions between bands are smeared by 0.1 eV, and their lifetimes, which would smooth peaks and dips, are left out.", "A reflectance is a flat surface's at normal incidence, and the colour is that of its mirror reflection in daylight. They and ε are means over polarisations. The film is free-standing and has that mean ε, and the sunlight is AM1.5G. The sphere is far smaller than the wavelength, and a value for a range is a mean over photon energy. The dip is the lowest clear local minimum from 390 to 750 nm, and its place is only rough.", "The lowest plasmon is taken as the first energy at which ε₁ rises through zero with an ε₂ under 2, or under 5 if that zero is sharp. The strongest peak of energy loss can lie far higher. Over 8 eV ε₁ often grazes zero, so the plasmon can be many eV wide, and another zero could have counted. Its energy hasn't been tested against measurement.", "The remaining notes are on the crystal's structure and ground state.", "Nearly all the compounds of Ra from which the hull is built are copies of like elements' compounds, so a missing competing phase is likelier than usual."], "caution": "Some of these results are doubtful; see the notes after them.", "structure": {"cell": {"a": 4.418, "b": 5.438, "c": 5.483, "beta": 90.42}, "sites": [["Ra", "1a", 0, 0, 0], ["Te", "1b", 0.3605, 0.5, 0.5406], ["Se", "1a", 0.5032, 0, 0.4994], ["Se", "1b", 0.5091, 0.5, 1.0043]], "relaxed_in": "r²SCAN+rVV10", "starting_structure": "a guess, made by putting other elements into another crystal's structure, with its cell estimated from like compounds, by learned potentials and a fit to DFT's volumes"}, "values": {"unscreened_plasma_energy_of_free_electrons_eV": 1.68, "least_unscreened_plasma_energy_over_polarisations_eV": 0.22, "polarisation_of_plasmon_and_onset": "in the direction in which the crystal conducts best", "lowest_plasmon_eV": 12.23, "interband_onset_eV": null, "reflectance_percent": {"450 nm": 26, "550 nm": 29, "633 nm": 32, "650 nm": 33}, "permittivity_at_633_nm": {"ε1": 2.1, "ε2": 5.2}, "dip_in_reflectance": {"wavelength_nm": 430, "reflectance_percent": 25}, "interband_ε2": {"0.5 eV": 40, "0.75 eV": 29, "1 eV": 17, "1.25 eV": 11, "1.5 eV": 10, "2 eV": 5.3, "3 eV": 5.2, "5 eV": 4.4}, "colour_CIELAB": {"L*": 61, "a*": 4, "b*": 6, "C*": 7}, "sunlight_absorbed_by_an_opaque_piece_percent": 60, "daylight_through_a_10_nm_film_percent": 61, "width_of_hyperbolic_range_eV": 0.52, "absorption_of_a_small_sphere_in_water_um2_per_um3": {"400 to 700 nm": 15, "700 to 1350 nm": 5.7}, "mean_interband_ε2_from_800_to_2500_nm": 20}, "ground_state": {"method": "r²SCAN+rVV10", "program": "dft", "energy_above_hull_meV_per_atom": 1, "magnetic_order": "none"}, "notes_on_the_results": {"notes": ["The free electrons' plasma energy is 1.68 eV (2.8 along b, 0.5 along c and 0.2 along a). The plasmon is given for light polarised in the direction in which the crystal conducts best. That polarisation's ε₁ first rises through zero at 2.31 eV, but with an ε₂ of 5.1 that is too damped to count as a plasmon. The lowest zero that is sharp, or has little loss, is the plasmon at 12.23 eV.", "Up to 8 eV, the mean ε₂ of the transitions between bands has local peaks of 10 at 3.4 eV and 7.0 at 6.0 eV. For light polarised in the direction in which the crystal conducts best, the ε₂ of the transitions between bands is already over 1 at 0.3 eV, the lowest energy that is looked at, so no onset is given. A clear window, in which it stays under 1 just above the plasmon, is looked for only where the plasmon lies under 5 eV.", "At 633 nm, by axis, ε is −2.2 + 6.5i along b, 2.8 + 8.5i at 9° from c and 5.8 + 0.57i nearly perpendicular to the bc plane. Depending on the polarisation, the reflectance runs from 17 to 44%, a contrast of 27 points.", "Between 0.5 and 5 eV, a small sphere of it in water absorbs with its most prominent peak at 2.24 eV, where its cross-section for each volume is 18 μm² per μm³ and ε is −0.70 + 5.4i for the polarisation that absorbs most. By 5 eV that cross-section has risen further, to 47. The sphere's plasmon needs ε₁ near −3.5 and a small ε₂.", "From 0.79 eV to 1.31 eV the crystal is hyperbolic: ε₁ is negative for one polarisation and positive for another, and in both larger in size than ε₂. The loss matters least at 1.19 eV, where ε is −24 + 9.5i along b and 5.1 + 2.0i at 14° from a. Its lower end is set by the negative ε₁, and just beyond it ε is −57 + 60i along b. Its upper end is set by the positive ε₁, and just beyond it ε is 4.9 + 5.0i at 26° from a.", "Its free electrons move almost only along one direction. Such a metal often opens a gap by a Peierls distortion, which needs a larger cell or less symmetry than the relaxation allows."]}, "run_times": {"this_property": ["r²SCAN+rVV10 single point with independent-particle optics (4 atoms, 432 k-points, 41 empty bands, k·p interpolation between the k-points): 95 min on 4 vCPUs (Intel Xeon)."]}}